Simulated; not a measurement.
{"formula": "Y2NiCu", "space_group": "Amm2", "property": "surface energy and work function", "of": {"face": "(0 1 1)", "terminations": ["half a plane of Y, with Y at 0.98 Å and Ni at 2.00 Å beneath it as cut", "half a plane of Y, with Cu at 1.03 Å beneath it as cut"]}, "method": {"name": "r²SCAN on a slab", "program": "dft", "known_error": "In our r²SCAN tests, work functions were 0.2 eV too low on average and up to 0.7 (37 faces of 16 crystals), and five elements' mean surface energies within 21% of measurement; compounds' are untested."}, "notes": ["The slab has no spin, so any moment that Ni would take up at the face is left out.", "The surface stress is rough: in our test on one face of a metal, it went from 0.8 to 1.9 N/m with the mesh and the thickness.", "The cut leaves half of one plane on each side, and a face that ends in a whole plane can have very different values.", "The slab's two sides differ, so its energy and stress are their means, and any pair of numbers is in the order of the terminations.", "The slab is bare and stoichiometric. A learned potential (PET-OMat) chose its cut and starting positions, from which r²SCAN relaxed it, with its middle held. A reconstruction may have been missed, and no other thickness was tried."], "caution": "The crystal's structure or ground state is in some doubt; see the notes after the results.", "structure": {"cell": {"a": 4.345, "b": 3.752, "c": 10.182}, "sites": [["Y", "2a", 0, 0, 0], ["Y", "2b", 0.5, 0, 0.2774], ["Ni", "2a", 0, 0, 0.7085], ["Cu", "2b", 0.5, 0, 0.569]], "relaxed_in": "r²SCAN", "starting_structure": "a guess, made by putting other elements into another crystal's structure, and relaxing or resizing it with learned potentials", "slab": {"atoms": 32, "thickness_A": 14.1, "surface_cell": {"a": 4.35, "b": 10.85, "gamma": 90.0}}}, "values": {"mean_surface_energy_J_per_m2": 1.4, "work_function_eV": [2.86, 3.07], "mean_tensile_surface_stress_averaged_over_directions_N_per_m": 1.2, "outer_atoms_move_out_from_slab_middle_A": [{"Y": -0.24}, {"Y": -0.25}]}, "ground_state": {"method": "r²SCAN", "program": "dft", "energy_above_hull_meV_per_atom": 5, "magnetic_order": "none"}, "notes_on_the_results": {"notes": ["The cut breaks 14.8 Y–Cu (2.83 to 2.97 Å), 12.7 Y–Ni (2.83 to 2.95 Å) and 12.7 Y–Y (3.56 to 3.66 Å) bonds per nm², for the two new faces together.", "Another cut of this face gives 1.38 J/m², as the mean of its two sides.", "The remaining notes are on the crystal's structure and ground state.", "Learned potentials relaxed some other structures of this formula and put them higher, and DFT didn't calculate them, so one may still be lower."]}, "run_times": {"this_property": ["The learned potential PET-OMat, first guess at the structure, which DFT may not use (4 atoms): 10 s on 4 vCPUs (AMD EPYC).", "The learned potential PET-OMat, screening and relaxations of candidate slabs, 3 runs (at most 112 atoms): from 26 s (1 face) to 2.2 min (12 faces) on 16 vCPUs, summing to 3.1 min.", "r²SCAN relaxation in a fixed cell, 4 runs (cell with vacuum): from 26 s (12 atoms, 90 k-points, 4 steps) to 2.8 min (32 atoms, 36 k-points, 5 steps) on 16 vCPUs (Intel Xeon), summing to 5.1 min.", "r²SCAN single point, 5 runs: from 21 s (16 atoms, 130 k-points, cell with vacuum) to 2.0 min (32 atoms, 65 k-points, cell with vacuum) on 16 vCPUs, summing to 4.9 min.", "r²SCAN single point, 3 runs (4 atoms): from 34 s (15×15×15 k-mesh) to 40 s (2,535 k-points) on 4 vCPUs (AMD EPYC), summing to 1.9 min.", "Together these used 3.6 vCPU-hours.", "These runs were for 4 cuts of its faces together."]}}